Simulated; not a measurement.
{"material": "amorphous SiO₂/largely crystalline HfO₂ with an oxide layer of 50% Mg and 50% Nb", "family": "dipole layers between amorphous silica and largely crystalline hafnia", "design": {"dopant": "Nb", "codopant": "Mg", "share": 50}, "added_cations_1e14_per_cm2": {"Mg": 3.63, "Nb": 3.63}, "method": "Learned potentials made this structure. NEP89 quenched the two films, and PET-MAD relaxed them, and then, with every mass set to 25 u, melted the middle of the stack at 5000 K, held it at 3200 K for 4.5 ps, cooled it to 1400 K in 9 ps and then to 100 K, and relaxed it. r²SCAN at 500 eV (PAW, Γ point, dipole correction) then relaxed it for up to 12 steps, towards 0.12 eV/Å. Atoms tagged 0 stayed where the potentials put them, and those tagged 2 moved as one body. The undoped stacks' and crystalline oxides' values were calculated beforehand in the DFT code, with the same PAW files. A threshold shift is the vacuum step of a blank, which is the same stack with a layer of HfO₂, less this stack's.", "check_against_measurements": "This method missed its check: for six elements, differences between mean shifts were 0.32 V off, where 0.25 was allowed and predicting no change gives 0.44. That supports a large change's direction, and not its size. The other quantities are unchecked. No measured shift was compared for Nb.", "limits": "There is no silicon channel, gate metal or fixed charge, and the layer was put at the interface by hand. The potentials have no explicit long-range electrostatics. PET-MAD's energies favour large dipoles more than r²SCAN's do, so it probably exaggerates differences between layers. The slab's free faces can set its gap. The melt's height is fixed by an assumed volume for each oxide, which the added thickness mostly repeats.", "note": "This is one small glass. Its step scatters from glass to glass by 0.6 to 1.2 V, depending on the layer, so only the mean of many is a prediction. A state's shares are as the DFT code divides it among the atoms, and another division would give other shares.", "zero_of_the_shifts": "The blank only adds HfO₂ to HfO₂, which should shift nothing, yet its vacuum step lies 0.26 ± 0.05 V from that of the stack with no layer, for an unknown cause. So the zero of these shifts is unsure by about that much, and those from the blank were mostly more negative than the measured ones. This layer's mean shift is negative from the blank and positive from the stack with no layer, so the calculation doesn't show which way it moves a threshold.", "threshold_shift_of_all_cells_V": {"mean": -0.062, "standard_error": 0.082, "cells": 128, "mean_from_the_stack_with_no_layer": 0.203}, "r2SCAN": {"vacuum_step_hafnia_less_silica_eV": -2.156, "slab_gap_eV": 2.466, "highest_filled_state_shares": {"O": 0.94, "Si": 0.05, "Hf": 0.0, "Mg": 0.01, "Nb": 0.0}, "lowest_empty_state_shares": {"O": 0.31, "Si": 0.0, "Hf": 0.06, "Mg": 0.0, "Nb": 0.63}, "threshold_shift_V": 0.728, "largest_force_left_eV_per_angstrom": 0.102, "dopants": {"Mg": {"effective_coordination_number": 4.45, "oxygen_bond_angstrom": 2.037, "share_of_its_oxygens_on_Si": 0.44, "share_of_its_oxygens_on_Hf": 0.62}, "Nb": {"effective_coordination_number": 4.18, "oxygen_bond_angstrom": 1.878, "share_of_its_oxygens_on_Si": 0.18, "share_of_its_oxygens_on_Hf": 0.65}}, "Si_O_Si_bridges": 43, "oxygens_on_one_Si": 10, "O_O_bonds": 0}, "structure_from_the_learned_potentials": {"cell_angstrom": [10.5, 10.5, 29.0], "elements": "O Si Si Si O O O Si O O O Si Si O Si O Si Si Si O Si O O Si O O O Si Si O O O O O Si O O Si O O Si O O O O Si O O Si O O O O Si O Si O O O Si Si O O Si O O O O O O O O O O O O O O O Hf O O O Hf O O O Hf O O Hf O Hf O O O O Hf O O O Hf O O Hf O O Hf Hf Hf O O O Hf O Hf O O O O O Hf Hf Hf Hf O O O Hf Hf O O Hf O O O Hf Hf Hf O Hf O O O O O O O Mg O O Mg Mg O O O O Nb O Nb O O Nb Nb Mg O", "tags": "0011110000011011100100011010011000111010011111001101010011111000110111101221211111121212122121112112222112212112212122121212211112221222112122211111111111111111111111", "positions_angstrom": [[3.377, 3.662, 5.928], [4.443, 4.417, 6.912], [7.32, 6.766, 9.006], [5.647, 3.849, 11.543], [10.351, 5.48, 14.803], [6.46, 2.437, 15.595], [4.053, 10.207, 8.377], [3.452, 9.07, 7.374], [10.32, 10.194, 5.742], [0.429, 7.787, 7.025], [9.6, 4.135, 7.24], [2.979, 10.276, 12.224], [4.576, 0.434, 9.73], [0.727, 4.237, 5.285], [7.537, 5.794, 12.021], [3.821, 1.846, 9.776], [0.651, 8.247, 11.287], [1.226, 7.245, 8.374], [0.24, 4.218, 8.358], [0.331, 7.069, 17.938], [5.361, 7.169, 6.857], [0.87, 9.965, 8.197], [9.397, 2.346, 5.251], [8.512, 9.14, 10.288], [0.757, 1.184, 10.077], [4.699, 8.564, 6.47], [6.494, 3.54, 10.143], [9.644, 3.925, 5.653], [10.428, 0.563, 8.872], [0.798, 6.831, 12.151], [9.069, 10.394, 9.418], [4.219, 6.012, 6.79], [7.773, 5.666, 7.884], [6.551, 6.678, 5.865], [1.363, 2.17, 11.201], [6.171, 4.981, 12.586], [9.951, 3.832, 9.707], [0.819, 9.331, 6.697], [5.884, 2.296, 12.052], [2.749, 7.837, 8.212], [1.814, 3.294, 6.131], [8.437, 7.926, 9.177], [1.798, 9.207, 11.847], [2.325, 1.29, 12.173], [8.693, 6.953, 16.275], [9.367, 3.38, 11.154], [6.019, 4.172, 6.52], [0.948, 5.666, 8.47], [6.809, 1.997, 10.685], [8.4, 2.062, 10.978], [9.992, 1.498, 7.619], [9.682, 8.866, 11.464], [1.41, 1.772, 5.721], [3.53, 3.416, 9.822], [2.364, 9.515, 6.246], [7.235, 5.285, 6.375], [2.602, 6.984, 14.565], [2.0, 3.423, 10.362], [0.76, 7.816, 9.778], [6.677, 3.898, 16.215], [9.262, 5.425, 16.016], [4.112, 3.984, 8.437], [5.928, 7.349, 8.384], [10.37, 1.303, 6.037], [7.106, 6.17, 10.491], [0.138, 2.844, 12.029], [1.483, 3.366, 7.729], [6.167, 0.844, 9.744], [4.124, 10.138, 11.071], [8.002, 4.532, 15.54], [8.694, 4.626, 11.922], [8.346, 4.826, 5.258], [3.806, 3.513, 17.783], [3.381, 5.292, 21.931], [10.38, 0.041, 21.928], [8.575, 1.376, 20.105], [6.88, 7.819, 21.741], [5.089, 6.62, 20.041], [5.193, 10.389, 16.06], [1.492, 0.184, 17.755], [5.114, 1.355, 20.05], [1.63, 1.576, 20.092], [1.869, 9.543, 16.24], [10.381, 3.818, 23.317], [1.695, 9.24, 19.347], [8.629, 2.524, 23.688], [8.62, 3.822, 19.774], [1.63, 1.155, 22.211], [1.349, 4.028, 19.294], [5.13, 7.777, 23.697], [3.381, 3.817, 23.314], [7.001, 9.164, 17.9], [5.132, 1.154, 22.211], [8.644, 9.232, 19.876], [8.618, 0.357, 16.215], [3.982, 8.775, 17.708], [3.379, 2.566, 21.728], [8.557, 0.172, 18.426], [5.176, 9.147, 19.885], [1.634, 4.964, 23.748], [3.38, 0.039, 21.925], [8.63, 6.41, 22.228], [1.63, 2.524, 23.682], [6.809, 1.242, 18.169], [3.693, 8.992, 15.488], [8.631, 10.221, 23.745], [10.381, 5.294, 21.936], [6.929, 7.959, 19.623], [10.38, 9.074, 23.324], [3.44, 2.471, 19.596], [4.175, 4.249, 11.071], [5.13, 2.523, 23.683], [10.373, 2.569, 21.73], [5.092, 5.251, 18.383], [5.131, 4.963, 23.747], [10.415, 8.155, 19.613], [10.372, 7.821, 21.742], [8.628, 7.778, 23.703], [1.831, 1.838, 16.287], [6.879, 2.567, 21.728], [6.711, 6.524, 18.12], [8.63, 1.157, 22.214], [6.876, 2.708, 19.625], [5.133, 6.406, 22.225], [6.882, 3.816, 23.316], [10.285, 1.388, 18.173], [3.266, 6.238, 18.223], [7.048, 0.379, 13.585], [5.175, 10.387, 18.296], [3.381, 9.072, 23.32], [6.882, 5.292, 21.933], [1.632, 10.219, 23.742], [10.316, 2.714, 19.673], [5.129, 10.219, 23.743], [1.628, 7.778, 23.695], [8.632, 4.965, 23.749], [9.316, 8.877, 15.915], [3.415, 7.959, 19.516], [6.881, 9.072, 23.323], [1.584, 6.709, 20.073], [1.631, 6.407, 22.225], [6.881, 0.039, 21.928], [3.378, 7.817, 21.74], [8.689, 6.726, 20.01], [5.432, 4.95, 16.166], [3.467, 3.918, 14.542], [10.064, 9.381, 17.769], [3.533, 9.852, 13.681], [6.658, 7.565, 16.33], [3.376, 0.892, 18.262], [5.151, 3.89, 19.848], [8.346, 5.355, 18.643], [7.406, 8.868, 12.978], [9.825, 4.832, 17.422], [0.02, 8.393, 14.425], [7.863, 6.981, 12.994], [5.0, 7.513, 15.32], [6.883, 0.539, 15.309], [7.506, 8.934, 15.088], [2.807, 3.358, 16.128], [1.791, 4.883, 16.514], [6.862, 3.924, 17.869], [0.877, 6.834, 13.994], [1.389, 5.607, 18.231], [4.358, 5.774, 14.676], [7.203, 9.301, 11.136]]}, "structure_after_r2SCAN": {"cell_angstrom": [10.5, 10.5, 29.0], "elements": "O Si Si Si O O O Si O O O Si Si O Si O Si Si Si O Si O O Si O O O Si Si O O O O O Si O O Si O O Si O O O O Si O O Si O O O O Si O Si O O O Si Si O O Si O O O O O O O O O O O O O O O Hf O O O Hf O O O Hf O O Hf O Hf O O O O Hf O O O Hf O O Hf O O Hf Hf Hf O O O Hf O Hf O O O O O Hf Hf Hf Hf O O O Hf Hf O O Hf O O O Hf Hf Hf O Hf O O O O O O O Mg O O Mg Mg O O O O Nb O Nb O O Nb Nb Mg O", "tags": "0011110000011011100100011010011000111010011111001101010011111000110111101221211111121212122121112112222112212112212122121212211112221222112122211111111111111111111111", "positions_angstrom": [[3.377, 3.662, 5.928], [4.443, 4.417, 6.912], [7.318, 6.757, 9.001], [5.624, 3.809, 11.576], [10.841, 5.422, 14.632], [6.922, 2.395, 15.416], [4.053, 10.207, 8.377], [3.452, 9.07, 7.374], [10.32, 10.194, 5.742], [0.429, 7.787, 7.025], [9.6, 4.135, 7.24], [3.018, 10.274, 12.191], [4.591, 0.435, 9.71], [0.727, 4.237, 5.285], [7.56, 5.752, 11.999], [3.841, 1.85, 9.77], [0.686, 8.239, 11.268], [1.226, 7.245, 8.374], [0.24, 4.218, 8.358], [0.812, 7.008, 17.731], [5.361, 7.169, 6.857], [0.87, 9.965, 8.197], [9.397, 2.346, 5.251], [8.531, 9.094, 10.266], [0.767, 1.18, 10.072], [4.699, 8.564, 6.47], [6.495, 3.53, 10.193], [9.644, 3.925, 5.653], [10.428, 0.563, 8.872], [1.014, 6.789, 12.013], [9.098, 10.366, 9.447], [4.219, 6.012, 6.79], [7.773, 5.666, 7.884], [6.551, 6.678, 5.865], [1.379, 2.155, 11.197], [6.154, 4.982, 12.601], [9.956, 3.816, 9.708], [0.819, 9.331, 6.697], [5.896, 2.267, 12.088], [2.749, 7.837, 8.212], [1.814, 3.294, 6.131], [8.462, 7.89, 9.157], [1.796, 9.24, 11.843], [2.356, 1.284, 12.16], [9.176, 6.905, 16.09], [9.383, 3.34, 11.148], [6.019, 4.172, 6.52], [0.948, 5.666, 8.47], [6.819, 1.982, 10.709], [8.412, 2.03, 10.971], [9.992, 1.498, 7.619], [9.675, 8.772, 11.501], [1.41, 1.772, 5.721], [3.53, 3.414, 9.816], [2.364, 9.515, 6.246], [7.235, 5.285, 6.375], [3.102, 6.94, 14.309], [2.006, 3.417, 10.368], [0.727, 7.879, 9.74], [7.14, 3.86, 16.018], [9.74, 5.378, 15.822], [4.112, 3.984, 8.437], [5.928, 7.349, 8.384], [10.37, 1.303, 6.037], [7.112, 6.15, 10.488], [0.149, 2.81, 12.032], [1.483, 3.366, 7.729], [6.182, 0.839, 9.758], [4.125, 10.117, 11.02], [8.473, 4.492, 15.354], [8.674, 4.561, 11.918], [8.346, 4.826, 5.258], [4.286, 3.46, 17.584], [3.85, 5.23, 21.716], [10.849, -0.021, 21.712], [9.038, 1.321, 19.897], [7.349, 7.757, 21.525], [5.558, 6.554, 19.832], [5.634, 10.333, 15.859], [1.959, 0.158, 17.57], [5.592, 1.295, 19.841], [2.098, 1.518, 19.867], [2.309, 9.453, 16.119], [10.85, 3.756, 23.101], [2.169, 9.183, 19.169], [9.098, 2.462, 23.472], [9.08, 3.768, 19.568], [2.1, 1.092, 21.995], [1.797, 3.984, 19.1], [5.599, 7.714, 23.481], [3.85, 3.754, 23.098], [7.477, 9.106, 17.697], [5.602, 1.091, 21.995], [9.106, 9.173, 19.684], [9.097, 0.317, 16.036], [4.456, 8.693, 17.507], [3.848, 2.503, 21.512], [9.024, 0.124, 18.227], [5.645, 9.085, 19.682], [2.104, 4.902, 23.532], [3.85, -0.024, 21.709], [9.1, 6.348, 22.012], [2.099, 2.462, 23.466], [7.27, 1.185, 17.953], [4.121, 8.912, 15.308], [9.1, 10.159, 23.529], [10.851, 5.232, 21.72], [7.401, 7.901, 19.408], [10.849, 9.011, 23.108], [3.917, 2.405, 19.376], [4.172, 4.236, 11.08], [5.6, 2.461, 23.467], [10.842, 2.507, 21.514], [5.553, 5.194, 18.182], [5.6, 4.901, 23.531], [10.89, 8.102, 19.403], [10.841, 7.758, 21.526], [9.097, 7.716, 23.487], [2.327, 1.798, 16.112], [7.348, 2.505, 21.513], [7.178, 6.468, 17.911], [9.099, 1.095, 21.998], [7.338, 2.65, 19.409], [5.602, 6.343, 22.009], [7.351, 3.754, 23.1], [10.738, 1.344, 17.969], [3.736, 6.179, 18.022], [7.436, 0.364, 13.429], [5.644, 10.316, 18.089], [3.85, 9.01, 23.104], [7.352, 5.23, 21.717], [2.101, 10.157, 23.526], [10.777, 2.668, 19.462], [5.599, 10.157, 23.527], [2.097, 7.715, 23.479], [9.102, 4.903, 23.533], [9.784, 8.839, 15.75], [3.877, 7.898, 19.306], [7.35, 9.009, 23.107], [2.05, 6.644, 19.866], [2.1, 6.344, 22.009], [7.351, -0.023, 21.712], [3.848, 7.755, 21.524], [9.16, 6.659, 19.8], [5.898, 4.913, 15.95], [3.959, 3.85, 14.301], [10.533, 9.321, 17.603], [3.678, 9.852, 13.597], [7.126, 7.484, 16.088], [3.859, 0.821, 18.07], [5.626, 3.834, 19.654], [8.813, 5.298, 18.436], [7.718, 8.811, 12.9], [10.31, 4.777, 17.225], [0.502, 8.335, 14.294], [7.902, 6.89, 13.013], [5.476, 7.49, 15.072], [7.336, 0.496, 15.154], [7.973, 8.916, 14.937], [3.32, 3.31, 15.894], [2.296, 4.834, 16.297], [7.322, 3.872, 17.67], [1.355, 6.788, 13.829], [1.863, 5.54, 18.013], [4.963, 5.71, 14.31], [7.216, 9.23, 11.106]]}, "run_times": ["melt and quench of 2 cells with the learned potential PET-MAD, 64 runs (166 atoms): 3,460 to 5,289 s each on 4 vCPUs (AMD EPYC).", "r²SCAN relaxation, 128 runs (166 atoms): 103 to 1,461 s each on 16 vCPUs (AMD EPYC, Intel Xeon).", "HSE06 single point, 4 runs (166 atoms): 423 to 511 s each on 16 vCPUs (AMD EPYC)."]}